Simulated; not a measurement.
{"formula": "ZrPd3In2", "space_group": "P4/mmm", "property": "Bader charges", "method": {"name": "r²SCAN, with Bader's analysis of the density", "program": "our DFT code", "known_error": "In our tests on over 100 crystals, our DFT code's and VASP's mean charges of an element differed by 0.01 e in the median, and by about 0.3 e at most, in perchlorates, where our DFT code's match a calculation with all the electrons."}, "notes": ["Sites are numbered by element in the order of the structure's list, and are given only where an element's atoms differ by 0.05 e or more.", "A Bader charge is not an oxidation state: in a salt it's usually smaller, and in an alloy it also counts how the atoms share the space.", "Our own script averages the atoms' charges, and gives any maximum of the density on a bond between two like atoms of a non-metal or metalloid to those atoms.", "Electrons between the atoms, as in an electride, count as an atom's unless the density has a maximum there."], "caution": "The crystal's structure or ground state is in some doubt; see the notes after the results.", "values": {"mean_charges_e": {"Zr": 1.73, "Pd": -0.88, "In": 0.46}, "charges_of_unlike_sites_e": {"Pd1": -0.63, "Pd2": -1.0}, "mean_basin_volumes_Å3": {"Zr": 13.2, "Pd": 19.9, "In": 17.8}}, "structure": {"cell": {"a": 3.396, "c": 9.399}, "sites": [["Zr", "1a", 0, 0, 0], ["Pd", "1d", 0.5, 0.5, 0.5], ["Pd", "2h", 0.5, 0.5, 0.1564], ["In", "2g", 0, 0, 0.3346]], "relaxed_in": "r²SCAN", "starting_structure": "a calculated one from the Alexandria database"}, "ground_state": {"method": "r²SCAN", "program": "our DFT code", "energy_above_hull_meV_per_atom": 80, "magnetic_order": "none"}, "notes_on_the_results": {"notes": ["The remaining notes are on the crystal's structure and ground state.", "Another structure of this formula, one from Alexandria in space group P-3m1, lies 58 meV per atom below the crystal."]}, "run_times": {"this_property": ["Our DFT code, r²SCAN single point with Bader charges (6 atoms, 800 k-points): 17 s on 4 vCPUs (Intel Xeon)."]}}